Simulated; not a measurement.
{"formula": "NaP15", "space_group": "P-1", "property": "band gap under pressure", "method": {"name": "r²SCAN+rVV10, from cells of slightly less and more volume with the shape and atoms relaxed, at 0 K", "program": "dft", "known_error": "In our tests of r²SCAN on nine mostly stiff crystals without moments, the gap's dE/d ln V was on average 1.0 eV from the measured one and its dE/dP 7 meV per GPa, though a soft crystal's error per GPa can be many times that."}, "notes": ["Its molecules, chains or layers are only weakly bound to one another, so the modulus, and any slope per GPa, is rough.", "The remaining notes are on the crystal's structure and ground state.", "The gap in r²SCAN+rVV10 is typically 20 to 30% too narrow, by our tests."], "structure": {"cell": {"a": 6.965, "b": 9.101, "c": 11.546, "alpha": 92.58, "beta": 100.03, "gamma": 106.96}, "sites": [["Na", "2i", 0.2109, 0.2113, 0.4985], ["P", "2i", 0.0122, 0.3392, 0.9037], ["P", "2i", 0.0221, 0.4446, 0.3361], ["P", "2i", 0.0193, 0.9013, 0.1614], ["P", "2i", 0.1073, 0.9133, 0.3515], ["P", "2i", 0.1054, 0.758, 0.7959], ["P", "2i", 0.2147, 0.5945, 0.2312], ["P", "2i", 0.2582, 0.4796, 0.6703], ["P", "2i", 0.2859, 0.8635, 0.6662], ["P", "2i", 0.3074, 0.9883, 0.0942], ["P", "2i", 0.3119, 0.4533, 0.8631], ["P", "2i", 0.3382, 0.6885, 0.9326], ["P", "2i", 0.3487, 0.8082, 0.3556], ["P", "2i", 0.3765, 0.2377, 0.1354], ["P", "2i", 0.4656, 0.0804, 0.7726], ["P", "2i", 0.4937, 0.7152, 0.6716]], "relaxed_in": "r²SCAN+rVV10", "starting_structure": "a calculated one from the Materials Project"}, "values": {"gap_slope_with_pressure_meV_per_GPa": -138, "gap_slope_with_log_volume_eV": 2.67, "least_direct_gap_slope_with_log_volume_eV": 2.03, "hydrostatic_bulk_modulus_GPa": 19.4}, "ground_state": {"method": "r²SCAN+rVV10", "program": "dft", "energy_above_hull_meV_per_atom": 0, "band_gap_eV": 1.53, "magnetic_order": "none"}, "notes_on_the_results": {"notes": ["With 2% less and more volume (steps of 0.02 in ln V), and the shape and atoms relaxed, the pressure changes by +0.42 and −0.36 GPa, which is a bulk modulus of 19.4 GPa. Each 1% of volume changes a by 0.38%, b by 0.29% and c by 0.44%, and the angles too.", "The r²SCAN+rVV10 gap changes by −56 meV when squeezed and by +51 meV when stretched, so dE/d ln V is 2.67 eV and dE/dP is −137.8 meV per GPa.", "The least direct gap changes by −41 meV when squeezed and by +40 meV when stretched, so its dE/d ln V is 2.03 eV and its dE/dP is −104.8 meV per GPa."]}, "run_times": {"this_property": ["r²SCAN+rVV10 relaxation in a fixed cell, 11 runs (32 atoms, 72 k-points): from 24 s (1 step) to 1.9 min (6 steps) on 16 vCPUs (AMD EPYC), summing to 11 min.", "r²SCAN+rVV10 single point with band energies, 3 runs (32 atoms, 18 k-points, bands at 51 k-points): 16 to 19 s each on 16 vCPUs (AMD EPYC), summing to 54 s.", "Together these used 3.2 vCPU-hours."]}}